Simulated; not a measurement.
{"formula": "K6IBr3Cl2", "space_group": "C2/m", "property": "refractive index and optical absorption", "method": {"name": "r²SCAN+rVV10 by independent particles, moved to HSE06's gap, without excitons, local fields, phonons or spin–orbit coupling", "program": "dft", "known_error": "In our tests on 54 crystals with direct gaps over 1.2 eV, it missed the refractive index measured below the gap by 3% on average, while Abbe numbers were about a quarter too high, and absorption near the edge was often only half the measured."}, "notes": ["If p, d or f levels of I form a band edge, spin–orbit coupling mixes them, which can shrink the spread between polarisations.", "The onsets rest on HSE06's gap, which is too narrow in such halides, and leave out excitons, which lower a real edge and so take back part of that error. In our tests on five, that gap lay from 1.5 eV under the measured edge of absorption to 0.3 above it.", "The remaining notes are on the crystal's structure and ground state.", "The gap of a halide in r²SCAN+rVV10 is typically 25 to 35% too narrow, by our tests.", "With spin–orbit coupling a gap in r²SCAN+rVV10 is usually too narrow, so it needn't be nearer the real one than the gap without."], "caution": "Some of these results are doubtful; see the notes after them.", "structure": {"cell": {"a": 7.997, "b": 13.841, "c": 7.993, "beta": 109.59}, "sites": [["K", "4i", 0.2708, 0, 0.7542], ["K", "8j", 0.2406, 0.3233, 0.7523], ["I", "2a", 0, 0, 0], ["Br", "2d", 0, 0.5, 0.5], ["Br", "4h", 0, 0.161, 0.5], ["Cl", "4g", 0, 0.3327, 0]], "relaxed_in": "r²SCAN+rVV10", "starting_structure": "a calculated one from the Alexandria database"}, "values": {"refractive_index_at_long_wavelengths": 1.62, "electronic_permittivity": 2.61, "refractive_index_at_589_nm": 1.64, "birefringence_at_long_wavelengths": 0.001, "birefringence_at_589_nm": 0.001, "abbe_number": 37, "onset_of_direct_absorption_at_1_per_μm_eV": 5.54, "onset_above_band_gap_eV": 0.15, "onset_of_direct_absorption_at_10_per_μm_eV": 6.53, "direct_absorption_at_589_nm_per_μm": 0, "efficiency_of_an_ideal_solar_cell_0.5_μm_thick_by_direct_absorption_percent": 0.0}, "ground_state": {"method": "r²SCAN+rVV10", "program": "dft", "energy_above_hull_meV_per_atom": 14, "magnetic_order": "none"}, "notes_on_the_results": {"notes": ["Every transition is moved up by 0.58 eV, which makes the least direct gap 5.39 eV, as in HSE06. That is also its band gap.", "The transition across r²SCAN+rVV10's least direct gap, at Γ, is allowed: its Kane energy 2|p|²/m is 1.47 eV, as a mean over polarisations.", "Some polarisation reaches 1 per μm at 5.41 eV, and at 5.60 eV all of them do, a spread of 0.19 eV. The first polarisation lies perpendicular to the ab plane and the last along b, 90° apart.", "Up to 12 eV, the mean ε₂, smoothed by 0.1 eV, has peaks of 4.2 at 8.0 eV, 3.0 at 9.7 eV and 3.3 at 11.1 eV.", "Spin–orbit coupling, which is left out, narrows the least direct gap by 0.22 eV, and may move the onsets by as much."]}, "run_times": {"this_property": ["HSE06 single point with band energies (12 atoms, 18 k-points, bands at 4 k-points): 19 s on 16 vCPUs (Intel Xeon).", "r²SCAN+rVV10 single point with independent-particle optics (12 atoms, 36 k-points, 125 bands, k·p interpolation between the k-points): 84 s on 4 vCPUs (Intel Xeon).", "r²SCAN+rVV10 single point with independent-particle optics (12 atoms, 36 k-points, 1 k-point for the optics, 39 empty bands): 43 s on 4 vCPUs (Intel Xeon).", "Together these used 14 vCPU-minutes."]}}